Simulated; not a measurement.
{"formula": "Fe5O7F3", "space_group": "Pmn2_1", "property": "magnetic ground state among collinear orders", "method": {"name": "r²SCAN+U (U = 2.5 eV on Fe)", "program": "dft", "known_error": "On oxides and halides with a U in our tests, it told rightly whether a magnet has a net moment or is an antiferromagnet in 158 of 184, missed measured ordered moments by 0.3 μB on average, and gave an order to 10 of 11 that really have none. Its competing phases and elements may have used any of our builds. Put on one zero, their energies agreed within 0.13 meV per atom in nine of ten, but about one magnetic run in fifty ended in another state."}, "notes": ["The moments are spins alone, and a site's is that within a sphere whose radius is about 0.4 of its atom's shortest bond.", "A label such as Fe1 counts that element's sites, in the structure's order.", "In our tests on oxides, the gap in r²SCAN with a U missed measured ones by 0.5 eV on average, and was about as often too wide as too narrow."], "caution": "Some of these results are doubtful; see the notes after them.", "values": {"magnetic_order": "antiferromagnetic", "kind_of_order_is_decided_in_this_method": true, "net_moment_μB_per_formula_unit": 0.0, "site_moments_μB": {"Fe1": [3.46, -3.46], "Fe2": [3.83, -3.83, 3.76, -3.76], "Fe3": [3.87, -3.87, 3.52, -3.52], "O1": [0.09, -0.09], "O2": [0.1, -0.1, 0.06, -0.06], "O3": [0.04, -0.04], "O4": [0.14, -0.14, 0.03, -0.03], "F1": [0.04, -0.04], "F2": [0.04, -0.04]}, "list_of_orders": [{"order": "the ground state's order (spins opposed in all of the Fe1–Fe3 pairs at 2.91 Å, all of the Fe2–Fe2 pairs at 3.02 Å, all of the Fe3–Fe3 pairs at 3.50 Å, half of the Fe1–Fe2 pairs at 3.58 Å, half at 3.61 Å and none of the Fe1–Fe3 pairs at 5.55 Å)", "energy_meV_per_magnetic_atom": -106}, {"order": "spins opposed in half of the Fe1–Fe3 pairs at 2.91 Å, all of the Fe2–Fe2 pairs at 3.02 Å, all of the Fe3–Fe3 pairs at 3.50 Å, half of the Fe1–Fe2 pairs at 3.58 Å, half at 3.61 Å and half of the Fe1–Fe3 pairs at 5.55 Å", "energy_meV_per_magnetic_atom": -103}, {"order": "spins opposed in 3/4 of the Fe1–Fe3 pairs at 2.91 Å, all of the Fe2–Fe2 pairs at 3.02 Å, half of the Fe3–Fe3 pairs at 3.50 Å, half of the Fe1–Fe2 pairs at 3.58 Å, half at 3.61 Å and 1/4 of the Fe1–Fe3 pairs at 5.55 Å", "energy_meV_per_magnetic_atom": -101}, {"order": "parallel spins", "energy_meV_per_magnetic_atom": 0}]}, "structure": {"cell": {"a": 14.863, "b": 4.623, "c": 4.625}, "sites": [["Fe", "2a", 0, 0.2195, 0], ["Fe", "4b", 0.1007, 0.7525, 0.4654], ["Fe", "4b", 0.1933, 0.2119, 0.9978], ["O", "2a", 0, 0.9212, 0.2936], ["O", "4b", 0.0954, 0.0429, 0.7945], ["O", "4b", 0.0977, 0.4225, 0.1805], ["O", "4b", 0.204, 0.9337, 0.3042], ["F", "2a", 0, 0.539, 0.6844], ["F", "4b", 0.2012, 0.5483, 0.6946]], "relaxed_in": "r²SCAN+U (U = 2.5 eV on Fe)", "starting_structure": "a calculated one from the Materials Project"}, "ground_state": {"method": "r²SCAN+U", "program": "dft", "energy_above_hull_meV_per_atom": 101}, "notes_on_the_results": {"notes": ["By their coarse meshes of k-points, the list's energies can be several meV off.", "Spins are opposed in all of the Fe1–Fe3 pairs at 2.87 Å and in all of the Fe2–Fe2 pairs at 2.99 Å.", "This is the lowest state found from 84 collinear starts. The list's distances and energies, per Fe, are from rougher runs with fewer k-points, on the structure relaxed from parallel spins. With the two compared states relaxed and with the full k-points, this state lies 131 meV per Fe below parallel spins. The list leaves out further states, from −99 up.", "In its magnetic order, a distortion strains the crystal by up to 0.6% and shifts atoms by up to 0.05 Å, which is averaged out in the structure that is given. Before that averaging, half of Fe3 has 4 O (2 at 1.92, 1 at 1.94 and 1 at 1.98 Å) and half has 4 O at 1.86 to 1.90 Å; Fe1 has 5 O at 1.88 to 1.96 Å; half of Fe2 has 4 O at 1.89 to 2.02 Å and half has 4 O (1 at 1.84, 1 at 1.89 and 2 at 2.04 Å).", "The electrons with a U may settle in several states, and this is the lowest that a search found in this cell."]}}